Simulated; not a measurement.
{"formula": "Li2CuSn2", "space_group": "I4_1/amd", "property": "Bader charges", "method": {"name": "r²SCAN, with Bader's analysis of the density", "program": "our DFT code", "known_error": "In our tests on over 100 crystals, our DFT code's and VASP's mean charges of an element differed by 0.01 e in the median, and by about 0.3 e at most, in perchlorates, where our DFT code's match a calculation with all the electrons."}, "notes": ["A Bader charge is not an oxidation state: in a salt it's usually smaller, and in an alloy it also counts how the atoms share the space.", "Our own script averages the atoms' charges, and gives any maximum of the density on a bond between two like atoms of a non-metal or metalloid to those atoms.", "Electrons between the atoms, as in an electride, count as an atom's unless the density has a maximum there.", "The values leave out spin–orbit coupling."], "structure": {"origin_choice": 2, "cell": {"a": 4.422, "c": 19.245}, "sites": [["Li", "8e", 0, 0.25, 0.0487], ["Cu", "4a", 0, 0.75, 0.125], ["Sn", "8e", 0, 0.25, 0.1984]], "relaxed_in": "r²SCAN", "starting_structure": "a calculated one from the Materials Project"}, "values": {"mean_charges_e": {"Li": 0.86, "Cu": -0.62, "Sn": -0.55}, "mean_basin_volumes_Å3": {"Li": 3.7, "Cu": 20.5, "Sn": 33.1}}, "ground_state": {"method": "r²SCAN", "program": "our DFT code", "energy_above_hull_meV_per_atom": 0, "magnetic_order": "none"}, "run_times": {"this_property": ["Our DFT code, r²SCAN single point with Bader charges (10 atoms, 512 k-points): 19 s on 4 vCPUs (AMD EPYC)."]}}